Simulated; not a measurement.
{"formula": "Hg3VO2F6", "space_group": "C2/m", "property": "band gap", "method": {"name": "HSE06, without phonons or spin–orbit coupling, but for the values that name the coupling", "program": "dft", "known_error": "In our tests on seven magnetic oxides of Ti or V, HSE06's gap was 0.9 to 2.2 eV wider than the measured one."}, "notes": ["Those differ slightly, which adds to the error of any difference between the runs, and can by itself fail a check.", "HSE06 can hold up moments and open a false gap in a compound that is really a metal, as many with one d electron or a mixed valence are.", "That is with the moments along c, and is only an estimate, since a magnet's band edges may be other states in the two methods.", "Coordinates of k are in the reciprocal axes of the conventional cell.", "The remaining notes are on the crystal's structure and ground state.", "r²SCAN+U+rVV10 can choose the wrong magnetic order, or give one to a crystal that really has none.", "A U can give moments to a compound with one d electron that really has none, as it does the metal SrVO₃, and VO₂, whose ions really pair.", "With a U, an order of the d orbitals can distort a crystal far more than it really does."], "caution": "The crystal's structure or ground state is in some doubt; see the notes after the results.", "structure": {"cell": {"a": 8.595, "b": 7.186, "c": 5.602, "beta": 103.08}, "sites": [["Hg", "2a", 0, 0, 0], ["Hg", "4f", 0.25, 0.25, 0.5], ["V", "2b", 0, 0.5, 0], ["O", "4i", 0.1613, 0, 0.3367], ["F", "4i", 0.2827, 0, 0.853], ["F", "8j", 0.0359, 0.3228, 0.7829]], "relaxed_in": "r²SCAN+U+rVV10 (U = 1 eV on V)", "starting_structure": "a calculated one, made by putting other elements into a structure from the Materials Project or the Crystallography Open Database and relaxing it with the learned potential PET-OMat"}, "values": {"band_gap_eV": 2.47, "gap_type": "direct", "valence_top_at": "zone-boundary point k = (1, 0, −0.5)", "conduction_bottom_at": "zone-boundary point k = (1, 0, −0.5)", "least_direct_gap_eV": 2.47, "band_gap_with_spin_orbit_eV": 2.45, "sizes_of_the_largest_moments_within_atomic_spheres_μB": {"V": 0.78}}, "ground_state": {"method": "r²SCAN+U+rVV10", "program": "dft", "energy_above_hull_meV_per_atom": 0, "band_gap_eV": 0.87, "band_gap_with_spin_orbit_eV": 0.85, "magnetic_order": "ferromagnetic", "kind_of_order_is_decided_in_this_method": false}, "notes_on_the_results": {"notes": ["Both edges belong to the majority spin.", "The gap with spin–orbit coupling is HSE06's, less the 0.02 eV that the coupling takes from the gap in r²SCAN+U+rVV10 on this structure.", "The remaining notes are on the crystal's structure and ground state.", "The crystal's structure is within 0.1 Å of space group R-3m.", "The crystal's relaxation began in space group R-3m with 12 atoms in the primitive cell, and didn't keep that symmetry.", "The magnetic order is undecided, since the lowest states are too close to rank with confidence."]}, "run_times": {"this_property": ["HSE06 single point with band energies (12 atoms, 48 k-points, bands at 5 k-points, spin-polarised): 45 s on 16 vCPUs (Intel Xeon).", "PBEsol+U single point (12 atoms, 18 k-points, spin-polarised): 12 s on 4 vCPUs (Intel Xeon).", "PBEsol+U single point (12 atoms, 18 k-points, spin-polarised): 6 s on 16 vCPUs (Intel Xeon).", "PBEsol+U search for the lowest filling of the orbitals (12 atoms, 18 k-points, spin-polarised, light settings): 48 s on 4 vCPUs (Intel Xeon).", "HSE06 single point with band energies (12 atoms, 48 k-points, bands at 5 k-points, spin-polarised): 4.7 min on 16 vCPUs (Intel Xeon).", "Together these used 93 vCPU-minutes."]}}